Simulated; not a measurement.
{"formula": "ZnGeP2", "space_group": "I-42d", "property": "point defect", "of": {"defect": "interstitial P"}, "method": {"name": "HSE06 supercell at one k-point, with the atoms held where r²SCAN left them after a search in PBEsol, and corrected for its size", "program": "VASP 6.6.1, with our DFT code for the band gap and the permittivities, and pydefect 0.10.1 for the correction", "known_error": "This sort of defect wasn't checked systematically, but donors' levels deeper than 0.1 eV were 0.3 eV from measured ones on average, and anion vacancies' 0.5 eV."}, "notes": ["Charges from +3 to −3 were calculated, in a supercell of 48 atoms whose images lie 10.1 Å apart. There, at one mean-value k-point, away from Γ, VASP relaxed 23 defect structures with PBEsol, and then, with r²SCAN, the best at each charge that the defect held. A relaxation stops, often at its first step in the second functional, once it is predicted to gain under 4 meV more in the first or 8 meV in the second, and that gain is counted. One that runs out of steps may have up to 50 meV left. The size correction (after Kumagai and Oba) uses a static permittivity of 12.1 to 12.4 by axis.", "Each charge's spin was chosen in PBEsol, at a k-point that splits degenerate levels, so a higher one may be the true one. Only its likeliest places were calculated, so a lower one may have been missed. Only the nearest neighbours are listed, so longer bonds may be left out.", "The remaining notes are on the crystal's structure and ground state.", "The gap in r²SCAN is typically 20 to 30% too narrow, by our tests."], "caution": "Some of these results are doubtful; see the notes after them.", "values": {"host_band_gap_eV": 1.89, "stable_charges": [1, 0, -1], "transition_levels": [{"charges": "+1/0", "above_valence_band_eV": 0.97, "below_conduction_band_eV": 0.92}, {"charges": "0/-1", "above_valence_band_eV": 1.02, "below_conduction_band_eV": 0.87}]}, "structure": {"cell": {"a": 5.447, "c": 10.73}, "sites": [["Zn", "4a", 0, 0, 0], ["Ge", "4b", 0, 0, 0.5], ["P", "8d", 0.2542, 0.25, 0.125]], "relaxed_in": "r²SCAN", "starting_structure": "a measured one from the Crystallography Open Database"}, "ground_state": {"method": "r²SCAN", "program": "our DFT code", "energy_above_hull_meV_per_atom": 0, "magnetic_order": "none"}, "notes_on_the_results": {"notes": ["VASP then ran HSE06 on five of the defect's structures and on the perfect cell, with the atoms held. Those are the states that were stable in r²SCAN or might become so, and the hybrid hasn't tested any other charge. The valence-band top is the perfect cell's highest level, moved by r²SCAN's step from its k-point to the true top, and the gap of 1.9 eV is HSE06's by our DFT code.", "As the Fermi level rises through the gap, the defect's charge goes from +1 to 0, then −1. (+1/0) lies 0.97 eV above the valence-band top and 0.92 eV below the conduction-band bottom. (0/−1) lies 1.02 eV above the valence-band top and 0.87 eV below the conduction-band bottom.", "Counting from the valence-band top, the study from r²SCAN's energies, in the same gap, has (+1/0) at 0.89 eV; (0/−1) at 1.00 eV.", "At a charge of −1, it has 1 P at 2.09 Å, 1 Ge at 2.21 Å and 1 Zn at 2.40 Å, and one P atom has moved 0.8 Å away from it. At a charge of 0, with one unpaired electron and 58% of the atoms' spin on two P, it has 1 P at 2.07 Å, 1 Ge at 2.23 Å and 1 Zn at 2.48 Å. At a charge of +1, it has 2 P at 2.15 to 2.19 Å and 1 Zn at 2.23 Å, and one Zn atom has moved 0.9 Å away from it.", "The charge 0 is stable by only 0.03 eV, which is within this method's error, so it may not be stable at all.", "The remaining notes are on the crystal's structure and ground state.", "Learned potentials relaxed some other structures of this formula and put them higher, and DFT didn't calculate them, so one may still be lower."]}, "run_times": {"this_property": ["Our DFT code, r²SCAN single point (8 atoms, 75 k-points): 3 s on 4 vCPUs (AMD EPYC).", "Our DFT code, HSE06 single point with band energies (8 atoms, 5×5×5 k-mesh, bands at 3 k-points): 34 s on 16 vCPUs (AMD EPYC).", "Our DFT code, r²SCAN single point with band energies (8 atoms, 147 k-points, bands at 4 k-points): 4 s on 4 vCPUs (AMD EPYC).", "Our DFT code, r²SCAN DFPT Γ-point phonons, permittivity and Born charges with their ground state (8 atoms, 5×5×5 k-mesh, 6×6×6 k-mesh for the field's response in a reduced basis): 2.2 min on 16 vCPUs (Intel Xeon).", "pydefect, finite-size charge corrections, 36 runs: 2 to 3 s each on 4 vCPUs, summing to 74 s.", "Its runs, timed or not, include those on the perfect crystal, and the semilocal search for the defect's structures."]}}